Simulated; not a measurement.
{"formula": "YIn2AlSe6", "space_group": "C2/c", "property": "Bader charges", "method": {"name": "r²SCAN+rVV10, with Bader's analysis of the density", "program": "our DFT code", "known_error": "In our tests on over 100 crystals, our DFT code's and VASP's mean charges of an element differed by 0.01 e in the median, and by about 0.3 e at most, in perchlorates, where our DFT code's match a calculation with all the electrons."}, "notes": ["Sites are numbered by element in the order of the structure's list, and are given only where an element's atoms differ by 0.05 e or more.", "A Bader charge is not an oxidation state: in a salt it's usually smaller, and in an alloy it also counts how the atoms share the space.", "Our own script averages the atoms' charges, and gives any maximum of the density on a bond between two like atoms of a non-metal or metalloid to those atoms.", "The remaining notes are on the crystal's structure and ground state.", "The gap in r²SCAN+rVV10 is typically 20 to 30% too narrow, by our tests."], "caution": "The crystal's structure or ground state is in some doubt; see the notes after the results.", "structure": {"cell": {"a": 12.682, "b": 13.592, "c": 6.95, "beta": 111.09}, "sites": [["Y", "4e", 0, 0.0944, 0.25], ["In", "8f", 0.112, 0.4113, 0.1499], ["Al", "4e", 0, 0.8308, 0.25], ["Se", "8f", 0.1271, 0.2263, 0.079], ["Se", "8f", 0.1326, 0.0646, 0.6712], ["Se", "8f", 0.1212, 0.4091, 0.5345]], "relaxed_in": "r²SCAN+rVV10", "starting_structure": "a calculated one from the Alexandria database"}, "values": {"mean_charges_e": {"Y": 1.99, "In": 1.19, "Al": 2.2, "Se": -1.1}, "charges_of_unlike_sites_e": {"Se1": -1.16, "Se2": -1.34, "Se3": -0.79}, "mean_basin_volumes_Å3": {"Y": 15.8, "In": 19.4, "Al": 6.7, "Se": 36.3}}, "ground_state": {"method": "r²SCAN+rVV10", "program": "our DFT code", "energy_above_hull_meV_per_atom": 77, "magnetic_order": "none"}, "notes_on_the_results": {"notes": ["The remaining notes are on the crystal's structure and ground state.", "The crystal's strongest bonds, judged by their lengths, formed layers before its relaxation, and now form a three-dimensional network."]}, "run_times": {"this_property": ["Our DFT code, r²SCAN+rVV10 single point with Bader charges (20 atoms, 75 k-points): 28 s on 16 vCPUs (AMD EPYC)."]}}